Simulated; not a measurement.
{"formula": "Tl3Mg2ZnF9", "space_group": "P-3m1", "property": "band gap", "method": {"name": "HSE06, without phonons or spin–orbit coupling, but for the values that name the coupling", "program": "dft", "known_error": "In our tests on ten halides of Tl or Pb, HSE06 without spin–orbit coupling missed the measured gap by 0.3 eV on average, either way."}, "notes": ["The change that spin–orbit coupling makes to the gap is from HSE06 made self-consistent with it.", "In our tests on five halides of Tl or Pb, HSE06's gap with the coupling was 0.4 to 1.0 eV narrower than the measured one."], "values": {"band_gap_eV": 5.14, "gap_type": "indirect", "valence_top_at": "M", "conduction_bottom_at": "L", "least_direct_gap_eV": 5.28, "least_direct_gap_at": "L", "band_gap_with_spin_orbit_eV": 4.95, "least_direct_gap_with_spin_orbit_eV": 5.09}, "structure": {"cell": {"a": 5.788, "c": 7.091}, "sites": [["Tl", "1a", 0, 0, 0], ["Tl", "2d", "1/3", "2/3", 0.3365], ["Mg", "2d", "1/3", "2/3", 0.8371], ["Zn", "1b", 0, 0, 0.5], ["F", "3e", 0.5, 0, 0], ["F", "6i", 0.1684, 0.8316, 0.6692]], "relaxed_in": "r²SCAN", "starting_structure": "a calculated one from the Alexandria database"}, "ground_state": {"method": "r²SCAN", "program": "dft", "energy_above_hull_meV_per_atom": 1, "band_gap_eV": 4.51, "band_gap_with_spin_orbit_eV": 4.31, "magnetic_order": "none"}, "run_times": {"this_property": ["HSE06 single point with band energies, 2 runs (15 atoms, bands at 2 k-points): 13 s (18 k-points) and 18 s (36 k-points) on 16 vCPUs (Intel Xeon).", "HSE06+SOC single point with band energies (15 atoms, 18 k-points, bands at 2 k-points): 1.8 min on 16 vCPUs (Intel Xeon).", "Together these used 37 vCPU-minutes."]}}